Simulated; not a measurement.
{"formula": "Ca2Mg4Zn", "space_group": "R-3m", "property": "electric field gradients and quadrupole couplings", "method": {"name": "r²SCAN", "program": "dft", "known_error": "In our tests on 74 crystals, 83 quadrupole couplings of various elements lay typically 10% from the measured ones, and within 25% four times in five, though small ones can be far off."}, "notes": ["The gradients are for atoms at rest. Vzz is the tensor's principal value of largest size. A coupling is the size of eQVzz/h, for the isotope's tabulated quadrupole moment Q (Stone, IAEA, INDC(NDS)-0833, 2021). A site's number counts its element's sites in the structure's order."], "caution": "Some of these results are doubtful; see the notes after them.", "values": {"sites": {"Ca": {"Vzz_1e21_V_per_m2": 0.76, "asymmetry": 0.0, "isotope": "43Ca", "quadrupole_coupling_size_MHz": 0.752, "highest_NQR_line_MHz": 0.161}, "Mg1": {"Vzz_1e21_V_per_m2": 0.14, "asymmetry": 0.0, "isotope": "25Mg", "quadrupole_coupling_size_MHz": 0.677, "highest_NQR_line_MHz": 0.203}, "Mg2": {"Vzz_1e21_V_per_m2": 0.02}, "Zn": {"Vzz_1e21_V_per_m2": -0.28, "asymmetry": 0.0, "Vzz_axis": "along c (towards a neighbouring Mg)", "isotope": "67Zn", "quadrupole_coupling_size_MHz": 0.826, "highest_NQR_line_MHz": 0.248}}}, "structure": {"cell": {"a": 5.25, "c": 22.278}, "sites": [["Ca", "6c", 0, 0, 0.2864], ["Mg", "6c", 0, 0, 0.1319], ["Mg", "6c", 0, 0, 0.4356], ["Zn", "3a", 0, 0, 0]], "relaxed_in": "r²SCAN", "starting_structure": "a calculated one from the Alexandria database"}, "ground_state": {"method": "r²SCAN", "program": "dft", "energy_above_hull_meV_per_atom": 98, "magnetic_order": "none"}, "notes_on_the_results": {"notes": ["At Ca, Mg1 and Mg2, a coarser mesh of k-points may change the gradient by up to a quarter, or by 0.04 × 10²¹ V/m² where it is small.", "At Mg2 the asymmetry comes out as 0.00, and 25Mg's coupling and highest NQR line as 0.12 and 0.036 MHz. Only Vzz is given as a value, and it shows only that the gradient is near zero, since in a metal so small a one may be mostly the k-mesh's noise."]}, "run_times": {"this_property": ["r²SCAN single point with electric field gradients, 2 runs (7 atoms): 12 s (1,323 k-points) and 13 s (2,560 k-points) on 16 vCPUs (Intel Xeon)."]}}